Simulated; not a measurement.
{"formula": "HfNbIr6", "space_group": "P4/mmm", "property": "orbital make-up of the electronic states", "method": {"name": "r²SCAN, with Löwdin's projections of the states", "program": "our DFT code", "known_error": "In our tests on 61 crystals, our DFT code and VASP agreed within 0.05 eV on a centre and 1 point on a share nine times in ten, but another choice of orbitals often changes a share by 10 to 60% of itself, and typically moves a centre by 0.1 eV, or by 0.3 for an early metal's d and 0.7 for a metal's p."}, "notes": ["Our DFT code projects the states on free atoms' orbitals, made orthogonal by Löwdin's method, and our own script averages over energy, so counts and shares are approximate.", "A shell's centre is the mean energy of the middle 80% of its filled states, over all its element's atoms, and its marks are the means around their 10% and 90% points. Its count includes its share of the bonds, so a formally empty shell has one too.", "Energies are from the Fermi level, and states are counted down to −12 eV, or −17 for Hf 5d and Nb 4d. A shell may have gaps between its marks, so its centre is a mean and needn't be a level. Weight in a distant band can pull a mark far out, and the centre too.", "Densities of states are of both spins, and are converged to about 5%, except beside narrow peaks and in dips. Those at the Fermi level are averaged over about 0.1 eV, so beside a steep edge they take in its tail.", "The rest of the states lies in shells that aren't named, such as most elements' outer s, or in no orbital, as between the atoms. Most metals' empty p shells aren't projected on, so their neighbours' counts and shares take in part of that weight.", "These states are calculated without spin–orbit coupling, which would split Hf 5d and Ir 5d."], "structure": {"cell": {"a": 5.547, "c": 3.915}, "sites": [["Hf", "1a", 0, 0, 0], ["Nb", "1c", 0.5, 0.5, 0], ["Ir", "2f", 0, 0.5, 0], ["Ir", "4k", 0.2544, 0.2544, 0.5]], "relaxed_in": "r²SCAN", "starting_structure": "a calculated one from the Alexandria database"}, "values": {"filled_shells": {"Hf 5d": {"electrons_per_atom": 3.1, "centre_eV": -3.47, "lower_mark_eV": -6.3, "upper_mark_eV": -0.8}, "Nb 4d": {"electrons_per_atom": 4.1, "centre_eV": -3.55, "lower_mark_eV": -6.3, "upper_mark_eV": -0.9}, "Ir 5d": {"electrons_per_atom": 7.9, "centre_eV": -3.3, "lower_mark_eV": -5.8, "upper_mark_eV": -0.9}}, "states_at_the_fermi_level_per_eV_per_atom": 0.45, "mean_states_per_eV_per_atom_in_ranges_from_the_fermi_level": {"−1.5 to 0 eV": 0.97, "−0.3 to 0 eV": 0.57, "0 to 0.3 eV": 0.39, "0 to 1.5 eV": 0.39}, "shares_at_the_fermi_level_percent": {"Ir 5d": 76, "Nb 4d": 6, "Hf 5d": 4, "the rest": 13}, "states_at_the_fermi_level_per_eV_per_atom_of_its_element": {"Hf 5d": 0.15, "Nb 4d": 0.21, "Ir 5d": 0.46}}, "ground_state": {"method": "r²SCAN", "program": "our DFT code", "energy_above_hull_meV_per_atom": 0, "magnetic_order": "none"}, "notes_on_the_results": {"notes": ["Within 1.5 eV of the Fermi level the density of states, per eV and atom and averaged over about 0.1 eV, is highest (1.37) at −1.40 eV. Within 1.5 eV of the Fermi level it is lowest (0.27) at +0.40 eV."]}, "run_times": {"this_property": ["Our DFT code, r²SCAN single point with density of states (8 atoms, 441 k-points, 2,448-point k-mesh for the density of states): 18 s on 16 vCPUs (AMD EPYC)."]}}